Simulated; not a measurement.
{"formula": "Cu3Se4", "space_group": "C2/m", "property": "electric field gradients and quadrupole couplings", "method": {"name": "r²SCAN", "program": "dft", "known_error": "In our tests on 74 crystals, 83 quadrupole couplings of various elements lay typically 10% from the measured ones, and within 25% four times in five, though small ones can be far off."}, "notes": ["The gradients are for atoms at rest. Vzz is the tensor's principal value of largest size. A coupling is the size of eQVzz/h, for the isotope's tabulated quadrupole moment Q (Stone, IAEA, INDC(NDS)-0833, 2021). A site's number counts its element's sites in the structure's order."], "caution": "Some of these results are doubtful; see the notes after them.", "structure": {"cell": {"a": 12.784, "b": 3.614, "c": 6.138, "beta": 113.06}, "sites": [["Cu", "2a", 0, 0, 0], ["Cu", "4i", 0.3004, 0, 0.3361], ["Se", "4i", 0.077, 0, 0.6892], ["Se", "4i", 0.345, 0, 0.7734]], "relaxed_in": "r²SCAN", "starting_structure": "a calculated one from the Alexandria database"}, "values": {"sites": {"Cu1": {"Vzz_1e21_V_per_m2": 0.7, "asymmetry": 0.03, "Vzz_axis": "at 53° to its shortest bond (to Se)", "isotope": "63Cu", "quadrupole_coupling_size_MHz": 3.7, "highest_NQR_line_MHz": 1.85}, "Cu2": {"Vzz_1e21_V_per_m2": -3.78, "asymmetry": 0.07, "Vzz_axis": "towards a neighbouring Se", "isotope": "63Cu", "quadrupole_coupling_size_MHz": 20.1, "highest_NQR_line_MHz": 10.1}, "Se1": {"Vzz_1e21_V_per_m2": 35.7, "asymmetry": 0.31}, "Se2": {"Vzz_1e21_V_per_m2": -17.3, "asymmetry": 0.04}}}, "ground_state": {"method": "r²SCAN", "program": "dft", "energy_above_hull_meV_per_atom": 78, "magnetic_order": "none"}, "notes_on_the_results": {"notes": ["At Cu1, a coarser mesh of k-points changes the gradient by 11%.", "By Löwdin's projections, Cu1's d orbitals hold 9.67 electrons, and dxy + dx²−y² − (dxz + dyz)/2 − dz² is +0.02, with z along the axis of Vzz; Cu2's d orbitals hold 9.65 electrons, and dxy + dx²−y² − (dxz + dyz)/2 − dz² is −0.16, with z along the axis of Vzz. These counts move charge from anions to cations, so they compare only between sites with like neighbours, and to about 0.03 electron. A positive imbalance makes Vzz more positive, but uneven p orbitals, which aren't counted, often outweigh it.", "At Se1 and Se2, a coarser mesh of k-points may change the gradient by up to a quarter, or by 0.04 × 10²¹ V/m² where it is small."]}, "run_times": {"this_property": ["r²SCAN single point with electric field gradients, 2 runs (7 atoms): 23 s (1,536 k-points) and 37 s (3,000 k-points) on 16 vCPUs (AMD EPYC).", "r²SCAN single point (7 atoms, 648 k-points): 47 s on 4 vCPUs (AMD EPYC).", "Together these used 19 vCPU-minutes."]}}